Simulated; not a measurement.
{"formula": "BaSiO3", "space_group": "C2/c", "property": "Seebeck coefficient against doping and temperature", "of": {"carriers": "electrons"}, "method": {"name": "Boltzmann equation at a constant relaxation time, on r²SCAN's bands with spin–orbit coupling", "program": "The DFT code and BoltzTraP2 26.3.1", "known_error": "In our only tests with gaps over 1 eV in r²SCAN, on three oxides and TiCoSb, whose gaps reach 2.2 eV, it fell short of all 14 measured coefficients, typically by a third. Our checks add no k-points between the lines that a note describes, so a value can occasionally be off by several times what they show, above all where many bands cross near an edge, as in a supercell."}, "notes": ["Each mass is that of one parabolic band with as many electrons and the same conductivity or Seebeck coefficient.", "The values without an axis are for grains of all orientations side by side. In so low a symmetry the axes are the conductivity's principal ones, which are found anew at each doping and temperature.", "While one sign of carrier conducts, the coefficient depends on how the relaxation time changes with energy, and not on its length. The second set of values has scattering in proportion to the density of states, which in doped crystals missed measurements by more, nearly always falling short, and sometimes had the wrong sign.", "The highest power factor is sought among the dopings of 10¹⁷ to 10²¹ per cm³ that give the coefficient the carriers' own sign, and leave the Fermi level within 0.5 eV of the gap.", "Doping only moves the Fermi level in the static crystal's bands, which is crude at 10²¹ per cm³. Phonon drag and polarons are left out, and whether the crystal can be so doped or so heated isn't calculated.", "The remaining notes are on the crystal's structure and ground state.", "The gap in r²SCAN is typically 20 to 30% too narrow, by our tests."], "caution": "Some of these results are doubtful; see the notes after them.", "structure": {"cell": {"a": 12.977, "b": 7.513, "c": 11.343, "beta": 111.82}, "sites": [["Ba", "4c", 0.25, 0.25, 0], ["Ba", "8f", 0.0879, 0.2376, 0.4991], ["Si", "4e", 0, 0.8208, 0.25], ["Si", "8f", 0.1188, 0.463, 0.2466], ["O", "4e", 0, 0.3796, 0.25], ["O", "8f", 0.0448, 0.0763, 0.8826], ["O", "8f", 0.101, 0.316, 0.748], ["O", "8f", 0.125, 0.4121, 0.1128], ["O", "8f", 0.2145, 0.4122, 0.379]], "relaxed_in": "r²SCAN", "starting_structure": "a calculated one from the Alexandria database"}, "values": {"net_doping_per_cm3": [1e+18, 1e+19, 1e+20, 1e+21], "seebeck_coefficient_microvolt_per_K": {"300 K": [-398, -208, -66, null], "600 K": [-488, -293, -120, null], "900 K": [-541, -344, -161, null]}, "seebeck_coefficient_with_scattering_by_density_of_states_microvolt_per_K": {"300 K": [-353, -167, -42, null], "600 K": [-441, -247, -83, null], "900 K": [-491, -295, -117, null]}, "seebeck_coefficient_by_axis_microvolt_per_K": {"best conducting": {"300 K": [-398, -208, -66, null], "600 K": [-488, -293, -120, null], "900 K": [-542, -345, -162, null]}, "second": {"300 K": [-398, -208, -66, null], "600 K": [-488, -293, -120, null], "900 K": [-542, -345, -162, null]}, "third": {"300 K": [-398, -208, -66, null], "600 K": [-488, -293, -120, null], "900 K": [-540, -344, -160, null]}}, "conductivity_over_relaxation_time_1e18_per_ohm_m_s": {"300 K": [0.058, 0.58, 5.5, null], "600 K": [0.056, 0.56, 5.4, null], "900 K": [0.055, 0.54, 5.3, null]}, "conductivity_over_relaxation_time_by_axis_1e18_per_ohm_m_s": {"best conducting": {"300 K": [0.06, 0.6, 5.7, null], "600 K": [0.058, 0.58, 5.6, null], "900 K": [0.056, 0.56, 5.5, null]}, "second": {"300 K": [0.06, 0.6, 5.7, null], "600 K": [0.058, 0.58, 5.6, null], "900 K": [0.056, 0.56, 5.5, null]}, "third": {"300 K": [0.054, 0.54, 5.1, null], "600 K": [0.053, 0.52, 5.0, null], "900 K": [0.051, 0.51, 4.9, null]}}, "fermi_level_above_the_conduction_band_bottom_eV": {"300 K": [-0.05, 0.02, 0.16, null], "600 K": [-0.16, -0.04, 0.14, null], "900 K": [-0.29, -0.11, 0.12, null]}, "conductivity_mass_in_electron_masses": {"300 K": [0.48, 0.49, 0.51, null], "600 K": [0.5, 0.5, 0.52, null], "900 K": [0.52, 0.52, 0.54, null]}, "seebeck_mass_in_electron_masses": {"300 K": [0.48, 0.48, 0.48, null], "600 K": [0.48, 0.48, 0.49, null], "900 K": [0.48, 0.48, 0.49, null]}, "highest_power_factor_over_relaxation_time_1e10_W_per_m_K2_s": {"300 K": 2.9, "600 K": 7.9, "900 K": 14}, "doping_at_that_power_factor_per_cm3": {"300 K": 3e+19, "600 K": 8e+19, "900 K": 1e+20}, "seebeck_coefficient_at_that_power_factor_microvolt_per_K": {"300 K": -133, "600 K": -135, "900 K": -140}, "gap_of_these_bands_eV": 5.2}, "ground_state": {"method": "r²SCAN", "program": "dft", "energy_above_hull_meV_per_atom": 0, "magnetic_order": "none"}, "notes_on_the_results": {"notes": ["The bands have a gap of 5.20 eV, against a gap of 5.20 eV without spin–orbit coupling.", "Within 0.3 eV of their bottom, the conduction bands have minima at Γ (one valley).", "The sums count the calculated bands' states within 1.2 eV of the band edges, with BoltzTraP2's limit on the Fermi function's argument (fd._FD_XMAX) set to 60. For the second set, our script finds the mean squared velocity at each energy in bins of 0.005 meV, on up to eight randomly shifted k-meshes.", "BoltzTraP2 interpolated the bands from 299 k-points that symmetry leaves distinct, and misses further points near the edges by about 1 meV. The crystal's lattice planes lie up to 10.5 Å apart, so each k-point near a band edge was put on a line of 12 across the zone, at right angles to those planes. As a check, the sums were repeated with lines of half as many, and with a Fourier series that is smoother from one line to the next, each time with other random shifts. That changes the given tables of Seebeck coefficients and conductivities by 5% or less, with a coefficient's size taken as at least 86 μV/K and at most 500.", "A null Seebeck coefficient at one doping is where the Fermi level would lie over 0.5 eV beyond the gap, which wasn't calculated."]}, "run_times": {"this_property": ["r²SCAN+SOC single point with band energies, 3 runs (30 atoms, 18 k-points): from 29 s (bands at 24 k-points) to 90 s (bands at 78 k-points) on 16 vCPUs (AMD EPYC), summing to 2.7 min.", "r²SCAN+SOC single point with band energies (30 atoms, 18 k-points, bands at 197 k-points): 4.3 min on 16 vCPUs (Intel Xeon).", "BoltzTraP2, band interpolation and Boltzmann transport, 3 runs (30 atoms, 22 bands): from 15 s to 20 s (both of those: 299 irreducible k-points) on 4 vCPUs (AMD EPYC), summing to 51 s.", "BoltzTraP2, band interpolation and search for valleys (30 atoms, 22 bands, 108 irreducible k-points): 2 s on 4 vCPUs (Intel Xeon).", "Together these used 1.9 vCPU-hours."]}}